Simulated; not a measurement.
{"formula": "Ca6Si3O11(OH)2", "space_group": "P-1", "property": "Bader charges", "method": {"name": "r²SCAN, with Bader's analysis of the density", "program": "our DFT code", "known_error": "In our tests on over 100 crystals, our DFT code's and VASP's mean charges of an element differed by 0.01 e in the median, and by about 0.3 e at most, in perchlorates, where our DFT code's match a calculation with all the electrons."}, "notes": ["Sites are numbered by element in the order of the structure's list, and are given only where an element's atoms differ by 0.05 e or more.", "A Bader charge is not an oxidation state: in a salt it's usually smaller, and in an alloy it also counts how the atoms share the space.", "Our own script averages the atoms' charges, and gives any maximum of the density on a bond between two like atoms of a non-metal or metalloid to those atoms.", "The remaining notes are on the crystal's structure and ground state.", "The gap in r²SCAN is typically 20 to 30% too narrow, by our tests."], "values": {"mean_charges_e": {"Ca": 1.62, "H": 0.53, "Si": 3.31, "O": -1.59}, "charges_of_unlike_sites_e": {"O1": -1.63, "O2": -1.62, "O3": -1.62, "O4": -1.62, "O5": -1.63, "O6": -1.64, "O7": -1.71, "O8": -1.36, "O9": -1.34, "O10": -1.63, "O11": -1.63, "O12": -1.62, "O13": -1.63}, "mean_basin_volumes_Å3": {"Ca": 11.9, "H": 2.9, "Si": 2.8, "O": 16.3}}, "structure": {"cell": {"a": 6.815, "b": 6.923, "c": 12.852, "alpha": 90.95, "beta": 97.67, "gamma": 98.15}, "sites": [["Ca", "2i", 0.0636, 0.035, 0.3233], ["Ca", "2i", 0.0948, 0.4765, 0.7041], ["Ca", "2i", 0.1833, 0.8118, 0.1248], ["Ca", "2i", 0.3095, 0.7956, 0.5124], ["Ca", "2i", 0.3914, 0.4724, 0.2901], ["Ca", "2i", 0.4214, 0.8036, 0.899], ["H", "2i", 0.303, 0.9694, 0.7278], ["H", "2i", 0.434, 0.8859, 0.3238], ["Si", "2i", 0.1129, 0.2888, 0.0979], ["Si", "2i", 0.2155, 0.3006, 0.509], ["Si", "2i", 0.3105, 0.2824, 0.8841], ["O", "2i", 0.0222, 0.2171, 0.5659], ["O", "2i", 0.1101, 0.8102, 0.9473], ["O", "2i", 0.1173, 0.1824, 0.8038], ["O", "2i", 0.1156, 0.4907, 0.1641], ["O", "2i", 0.1416, 0.3718, 0.3911], ["O", "2i", 0.2437, 0.1547, 0.1776], ["O", "2i", 0.2471, 0.3329, 1], ["O", "2i", 0.2644, 0.8366, 0.7004], ["O", "2i", 0.3107, 0.7959, 0.3153], ["O", "2i", 0.3356, 0.4853, 0.5829], ["O", "2i", 0.3458, 0.1285, 0.4866], ["O", "2i", 0.3864, 0.4874, 0.8315], ["O", "2i", 0.4863, 0.147, 0.9092]], "relaxed_in": "r²SCAN", "starting_structure": "a measured one from the Crystallography Open Database"}, "ground_state": {"method": "r²SCAN", "program": "our DFT code", "energy_above_hull_meV_per_atom": 0, "magnetic_order": "none"}, "run_times": {"this_property": ["Our DFT code, r²SCAN single point with Bader charges (48 atoms, 72 k-points): 52 s on 16 vCPUs (AMD EPYC)."]}}